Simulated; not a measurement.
{"material": "Sn(100) on AlF₃(11−20) (rhombohedral trifluoride structure)", "family": "metal films on oxides and halides", "design": {"metal": "Sn(100)", "substrate": "AlF3(11-20)"}, "interface": "Sn(100) on AlF₃(11−20) (rhombohedral trifluoride structure)", "metal_structure": "β-tin", "model": "A clean film on a clean face, at 0 K. It is strained to a common cell with at least six of its atoms to a layer, and never to a smaller one or a multiple of that, even where the two lattices match, so it usually meets the face at many different sites. The work of adhesion is the work to part them, or twice the metal's surface energy if that is less. The contact angle follows from it by the Young–Dupré equation.", "method": "r²SCAN+rVV10 with PAW at 450 eV, in the DFT code. The learned potential PET-MAD searched for the face's reconstruction and the film's placing, and DFT relaxed the lowest that it found, with the ceramic's lower half held and the film's outer layers rigid. There is no dipole correction. Each material's crystal and surface energy, and an insulator's band edges, were calculated once beforehand, and aren't among this design's timed runs.", "check_against_measurements": {"summary": "The work of adhesion was compared with published wetting, mostly read at second hand (Harding 1970, Ogino 1973, Li 1992, Gladkikh 2015, and others). Nearly all is of liquid drops, whose works were divided by 0.78, the median ratio of the liquids' measured tensions to the calculated surface energies. On 46 pairs, changes were 0.73 J/m² off, against 0.84 for predicting none, but changes of substrate alone were no better than predicting none, and Fe, Co and Ni on silica came out about 1 J/m² too low. So the least change is supported only for a change of metal. A single contact angle, fitted to all pairs, does better, at 0.60. Pairs that reacted in the laboratory were left out, though some are allowed here, such as Ti on MgO. The angle was not scored, and the height and the barrier are unchecked. Three pairs that were found later, on Y₂O₃ and BaTiO₃, were missed by 0.4 to 0.6 J/m², and leave those figures nearly as they are. Only 16 of the listed crystals were compared, so the rest are unchecked, as are films of Sb, Bi and compounds.", "properties": {"work of adhesion": {"bar": "missed, with an error in a change of 0.73 J/m² where at most 0.45 was allowed, and 73% of signs right where 80% were needed", "least_change_taken_as_resolved": "0.8 J/m²"}}, "failed": {"a work of adhesion's change between two substrates": "an error in a change of 0.68 J/m², against a bar of 0.45 and 0.60 for predicting no change"}}, "known_limit": "The work to part is the strained film's, while the metal's surface energy is the unstrained one. The contact angle, the cap on the work of adhesion and any interface energy therefore mix the two, and may be biased where the strain changes the film's area by over 5%, as it does in this cell. The size of that bias wasn't calculated.", "warnings": ["To fit the cell, the film is strained by over 7% in one direction, far more than a thick film would hold. The work to part is that strained film's, while the metal's surface energy, which sets the contact angle and caps the work of adhesion, is the unstrained one."], "work_of_adhesion_J_per_m2": 0.29, "work_to_part_J_per_m2": 0.29, "work_to_part_before_sides_relax_J_per_m2": 0.4, "work_to_part_by_PET_MAD_J_per_m2": 0.21, "contact_angle_degrees": 121, "metal_surface_energy_J_per_m2": 0.59, "ceramic_surface_energy_mean_of_both_faces_J_per_m2": 1.27, "first_layer_above_highest_ceramic_atom_angstrom": 2.6, "first_layer_to_nearest_ceramic_atom": {"Sn–F": {"least_angstrom": 2.95, "mean_angstrom": 3.27}, "Sn–Al": {"least_angstrom": 2.97, "mean_angstrom": 4.34}}, "in_the_top_angstrom_of_a_cell_of_the_bare_face": "3 F", "area_angstrom2": 103.9, "film_principal_strains": [0.0131, -0.0768], "angle_as_laid_between_film_shortest_in_plane_bond_and_face_shortest_repeat_degrees": 22.0, "k_mesh": [3, 2, 1], "electron_barrier_with_HSE06_edges_eV": 1.91, "ceramic_HSE06_gap_on_its_mesh_eV": 10.71, "barrier_range_over_the_middle_atoms_eV": 1.01, "barrier_definition": "The bulk's HSE06 conduction edge, lined up on the electrostatic potential at the slab's middle atoms, less the slab's r²SCAN+rVV10 Fermi level. The range is the span of those atoms' line-ups. That span is between single sites of a thin, relaxed slab, and isn't the mean's error. In 173 test designs the innermost atoms alone moved the mean by at most about 0.25 eV.", "bulk_HSE06_and_r2SCAN_edges_seconds_on_16_CPUs": 45, "crystals": ["AlF₃ is indexed in R-3c, with a = 4.802 Å, c = 12.491 Å, as DFT relaxed it. It started from the Crystallography Open Database's entry 1000467, which PET-MAD relaxed first."], "structure_relaxed_by_PET_MAD": {"cell_angstrom": [[-7.217, -4.994, 0.0], [6.366, -9.988, 0.0], [0.0, 0.0, 32.932]], "elements": ["F", "F", "F", "F", "F", "F", "F", "F", "F", "Al", "Al", "Al", "Al", "Al", "Al", "F", "F", "F", "F", "F", "F", "F", "F", "F", "F", "F", "F", "F", "F", "F", "F", "F", "F", "Al", "Al", "Al", "Al", "Al", "Al", "F", "F", "F", "F", "F", "F", "F", "F", "F", "F", "F", "F", "F", "F", "F", "F", "F", "F", "Al", "Al", "Al", "Al", "Al", "Al", "F", "F", "F", "F", "F", "F", "F", "F", "F", "F", "F", "F", "F", "F", "F", "F", "F", "F", "Al", "Al", "Al", "Al", "Al", "Al", "F", "F", "F", "F", "F", "F", "F", "F", "F", "Sn", "Sn", "Sn", "Sn", "Sn", "Sn", "Sn", "Sn", "Sn", "Sn", "Sn", "Sn", "Sn", "Sn", "Sn", "Sn", "Sn", "Sn", "Sn", "Sn", "Sn", "Sn", "Sn", "Sn", "Sn", "Sn", "Sn", "Sn", "Sn", "Sn", "Sn", "Sn", "Sn", "Sn", "Sn", "Sn", "Sn", "Sn", "Sn", "Sn", "Sn", "Sn", "Sn", "Sn", "Sn", "Sn", "Sn", "Sn"], "positions_angstrom": [[-4.504, -9.116, 5.5], [-4.22, -4.122, 5.5], [2.43, -9.116, 5.5], [0.468, -0.872, 5.5], [-0.1, -10.86, 5.5], [0.184, -5.866, 5.5], [-2.302, -9.988, 6.392], [-2.018, -4.994, 6.392], [4.632, -9.988, 6.392], [-0.555, -10.045, 6.85], [-0.271, -5.051, 6.85], [0.013, -0.057, 6.85], [-4.048, -9.931, 6.85], [-3.765, -4.937, 6.85], [2.885, -9.931, 6.85], [1.449, -4.995, 7.476], [-5.485, -4.995, 7.476], [1.165, -9.989, 7.476], [-0.776, -8.458, 7.646], [-0.492, -3.464, 7.646], [-1.059, -13.452, 7.646], [-3.543, -6.525, 7.646], [3.107, -11.519, 7.646], [3.391, -6.525, 7.646], [-0.717, -6.025, 8.249], [-0.434, -1.031, 8.249], [-1.001, -11.019, 8.249], [-3.602, -8.957, 8.248], [-3.318, -3.963, 8.248], [3.332, -8.957, 8.248], [1.591, -2.497, 8.707], [1.024, -12.485, 8.707], [1.307, -7.491, 8.707], [-3.899, -7.464, 9.167], [2.751, -12.458, 9.167], [3.034, -7.464, 9.167], [-0.419, -7.519, 9.167], [-0.136, -2.525, 9.167], [-0.703, -12.513, 9.167], [-2.159, -7.491, 9.636], [-1.876, -2.497, 9.636], [4.774, -7.491, 9.636], [0.124, -3.998, 10.129], [-0.444, -13.987, 10.129], [-0.16, -8.992, 10.129], [-4.158, -5.99, 10.129], [2.492, -10.984, 10.129], [2.776, -5.99, 10.129], [-4.279, -8.444, 10.672], [-3.996, -3.453, 10.671], [2.652, -8.445, 10.67], [0.243, -1.543, 10.671], [-0.323, -11.535, 10.671], [-0.04, -6.538, 10.67], [-2.298, -9.985, 11.124], [-2.016, -4.995, 11.134], [4.635, -9.982, 11.133], [-0.558, -10.017, 11.553], [-0.272, -5.021, 11.554], [0.01, -0.026, 11.558], [-4.04, -9.962, 11.551], [-3.76, -4.969, 11.557], [2.89, -9.962, 11.554], [1.453, -4.998, 12.051], [-5.483, -4.996, 12.052], [1.166, -9.994, 12.052], [-0.851, -8.523, 12.512], [-0.568, -3.527, 12.511], [-1.136, -13.519, 12.526], [-3.461, -6.461, 12.523], [3.192, -11.459, 12.505], [3.487, -6.468, 12.499], [-0.63, -5.926, 13.137], [-0.345, -0.938, 13.14], [-0.923, -10.923, 13.137], [-3.677, -9.064, 13.131], [-3.403, -4.057, 13.135], [3.248, -9.057, 13.134], [-5.618, -7.497, 13.298], [1.023, -12.49, 13.304], [1.314, -7.494, 13.278], [-3.892, -7.475, 13.883], [2.75, -12.446, 13.875], [3.035, -7.456, 13.864], [-0.409, -7.52, 13.871], [-0.126, -2.533, 13.878], [-0.703, -12.511, 13.887], [-2.15, -7.505, 14.369], [-1.874, -2.506, 14.366], [-2.45, -12.497, 14.377], [-4.331, -6.838, 15.358], [2.326, -11.724, 15.315], [2.589, -6.717, 15.295], [0.301, -3.202, 15.342], [-0.261, -13.142, 15.364], [0.043, -8.164, 15.339], [-3.951, -11.807, 18.155], [-0.776, -16.816, 18.783], [-1.471, -10.113, 17.692], [1.65, -15.158, 18.245], [-6.314, -13.492, 18.778], [-3.086, -18.478, 17.752], [-2.175, -14.238, 18.592], [-5.406, -9.185, 18.54], [0.183, -12.515, 18.522], [-2.947, -7.616, 18.553], [-4.579, -15.921, 18.584], [-7.785, -10.902, 18.602], [-3.446, -15.092, 21.425], [-6.61, -10.106, 21.405], [-1.063, -13.391, 21.427], [-4.185, -8.48, 21.402], [1.398, -11.816, 21.426], [-1.843, -6.724, 21.447], [-4.613, -12.327, 21.462], [-1.584, -17.424, 21.658], [-2.258, -10.695, 20.594], [0.957, -15.668, 21.417], [-7.184, -14.101, 21.635], [-3.89, -19.017, 20.653], [-3.788, -11.746, 24.498], [-0.605, -16.741, 24.498], [-1.382, -10.082, 24.498], [1.801, -15.076, 24.498], [-6.194, -13.411, 24.498], [-3.011, -18.405, 24.498], [-1.595, -13.827, 24.498], [-4.778, -8.833, 24.498], [0.811, -12.163, 24.498], [-2.372, -7.168, 24.498], [-4.001, -15.492, 24.498], [-7.184, -10.498, 24.498], [-3.399, -15.076, 27.432], [-6.582, -10.082, 27.432], [-0.993, -13.411, 27.432], [-4.176, -8.417, 27.432], [1.412, -11.746, 27.432], [-1.771, -6.752, 27.432], [-4.389, -12.163, 27.432], [-1.206, -17.157, 27.432], [-1.984, -10.498, 27.432], [1.2, -15.492, 27.432], [-6.795, -13.827, 27.432], [-3.612, -18.822, 27.432]]}, "structure_relaxed_by_DFT": {"cell_angstrom": [[-7.217, -4.994, 0.0], [6.366, -9.988, 0.0], [0.0, 0.0, 32.932]], "elements": ["F", "F", "F", "F", "F", "F", "F", "F", "F", "Al", "Al", "Al", "Al", "Al", "Al", "F", "F", "F", "F", "F", "F", "F", "F", "F", "F", "F", "F", "F", "F", "F", "F", "F", "F", "Al", "Al", "Al", "Al", "Al", "Al", "F", "F", "F", "F", "F", "F", "F", "F", "F", "F", "F", "F", "F", "F", "F", "F", "F", "F", "Al", "Al", "Al", "Al", "Al", "Al", "F", "F", "F", "F", "F", "F", "F", "F", "F", "F", "F", "F", "F", "F", "F", "F", "F", "F", "Al", "Al", "Al", "Al", "Al", "Al", "F", "F", "F", "F", "F", "F", "F", "F", "F", "Sn", "Sn", "Sn", "Sn", "Sn", "Sn", "Sn", "Sn", "Sn", "Sn", "Sn", "Sn", "Sn", "Sn", "Sn", "Sn", "Sn", "Sn", "Sn", "Sn", "Sn", "Sn", "Sn", "Sn", "Sn", "Sn", "Sn", "Sn", "Sn", "Sn", "Sn", "Sn", "Sn", "Sn", "Sn", "Sn", "Sn", "Sn", "Sn", "Sn", "Sn", "Sn", "Sn", "Sn", "Sn", "Sn", "Sn", "Sn"], "positions_angstrom": [[-4.504, -9.116, 5.5], [-4.22, -4.122, 5.5], [2.43, -9.116, 5.5], [0.468, -0.872, 5.5], [-0.1, -10.86, 5.5], [0.184, -5.866, 5.5], [-2.302, -9.988, 6.392], [-2.018, -4.994, 6.392], [4.632, -9.988, 6.392], [-0.555, -10.045, 6.85], [-0.271, -5.051, 6.85], [0.013, -0.057, 6.85], [-4.048, -9.931, 6.85], [-3.765, -4.937, 6.85], [2.885, -9.931, 6.85], [1.449, -4.995, 7.476], [-5.485, -4.995, 7.476], [1.165, -9.989, 7.476], [-0.776, -8.458, 7.646], [-0.492, -3.464, 7.646], [-1.059, -13.452, 7.646], [-3.543, -6.525, 7.646], [3.107, -11.519, 7.646], [3.391, -6.525, 7.646], [-0.717, -6.025, 8.249], [-0.434, -1.031, 8.249], [-1.001, -11.019, 8.249], [-3.602, -8.957, 8.248], [-3.318, -3.963, 8.248], [3.332, -8.957, 8.248], [1.591, -2.497, 8.707], [1.024, -12.485, 8.707], [1.307, -7.491, 8.707], [-3.899, -7.464, 9.167], [2.751, -12.458, 9.167], [3.034, -7.464, 9.167], [-0.419, -7.519, 9.167], [-0.136, -2.525, 9.167], [-0.703, -12.513, 9.167], [-2.159, -7.491, 9.636], [-1.876, -2.497, 9.636], [4.774, -7.491, 9.636], [0.124, -3.998, 10.129], [-0.444, -13.987, 10.129], [-0.16, -8.992, 10.129], [-4.158, -5.99, 10.129], [2.492, -10.984, 10.129], [2.776, -5.99, 10.129], [-4.271, -8.465, 10.637], [-4.006, -3.464, 10.614], [2.671, -8.491, 10.631], [0.258, -1.526, 10.632], [-0.316, -11.525, 10.632], [-0.04, -6.52, 10.637], [-2.302, -10.014, 11.098], [-2.014, -4.991, 11.095], [4.644, -10.02, 11.123], [-0.563, -10.042, 11.579], [-0.283, -5.019, 11.569], [0.016, -0.025, 11.574], [-4.04, -9.967, 11.565], [-3.742, -4.914, 11.601], [2.898, -10.017, 11.599], [1.448, -4.988, 12.027], [-5.473, -4.964, 12.03], [1.155, -10.002, 12.035], [-0.897, -8.548, 12.493], [-0.576, -3.524, 12.486], [-1.128, -13.5, 12.491], [-3.442, -6.421, 12.521], [3.148, -11.523, 12.493], [3.446, -6.458, 12.502], [-0.634, -5.954, 13.098], [-0.291, -0.943, 13.101], [-0.931, -10.988, 13.101], [-3.665, -9.041, 13.089], [-3.38, -3.954, 13.083], [3.275, -9.032, 13.062], [-5.599, -7.484, 13.208], [0.999, -12.478, 13.584], [1.28, -7.527, 13.184], [-3.894, -7.462, 13.854], [2.777, -12.364, 14.101], [2.98, -7.487, 13.848], [-0.416, -7.55, 13.851], [-0.09, -2.546, 13.857], [-0.756, -12.577, 13.939], [-2.154, -7.491, 14.351], [-1.778, -2.395, 14.379], [-2.511, -12.464, 14.358], [-4.409, -6.785, 15.272], [2.496, -10.893, 14.891], [2.433, -6.74, 15.222], [0.398, -3.459, 15.155], [-0.486, -13.587, 15.236], [0.076, -8.355, 15.211], [-4.832, -11.9, 18.275], [-1.945, -17.113, 18.008], [-2.504, -10.284, 17.062], [0.638, -15.327, 18.038], [-7.404, -13.63, 18.136], [-4.432, -18.612, 16.793], [-3.454, -14.521, 18.147], [-6.606, -9.547, 18.201], [-1.063, -12.855, 18.118], [-4.176, -7.882, 18.107], [-5.857, -16.178, 17.947], [-9.035, -11.113, 17.595], [-3.387, -14.59, 21.068], [-6.554, -9.603, 21.149], [-0.982, -12.894, 21.096], [-4.063, -7.981, 21.082], [1.476, -11.335, 20.932], [-1.722, -6.228, 20.574], [-4.704, -11.922, 21.273], [-1.827, -17.123, 21.046], [-2.422, -10.354, 20.028], [0.763, -15.371, 21.056], [-7.295, -13.746, 21.17], [-4.174, -18.717, 19.813], [-3.45, -11.099, 24.045], [-0.267, -16.093, 24.045], [-1.044, -9.434, 24.045], [2.139, -14.429, 24.045], [-5.856, -12.764, 24.045], [-2.672, -17.758, 24.045], [-1.257, -13.18, 24.045], [-4.44, -8.186, 24.045], [1.149, -11.515, 24.045], [-2.034, -6.521, 24.045], [-3.663, -14.845, 24.045], [-6.846, -9.851, 24.045], [-3.061, -14.429, 26.979], [-6.244, -9.434, 26.979], [-0.655, -12.764, 26.979], [-3.838, -7.77, 26.979], [1.75, -11.099, 26.979], [-1.433, -6.105, 26.979], [-4.051, -11.516, 26.979], [-0.868, -16.51, 26.979], [-1.645, -9.851, 26.979], [1.538, -14.845, 26.979], [-6.457, -13.18, 26.979], [-3.274, -18.174, 26.979]]}, "run_times": ["search of a film's placings with PET-MAD (144 atoms): 94 s on 16 vCPUs (AMD EPYC).", "r²SCAN+rVV10 relaxation of a slab, 6 runs (48 to 144 atoms): 57 to 1,807 s each on 16 vCPUs (AMD EPYC, Intel Xeon).", "r²SCAN+rVV10 levels of a slab (144 atoms): 63 s on 16 vCPUs (AMD EPYC)."]}